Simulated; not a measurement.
{"formula": "SrCu6Al", "space_group": "Immm", "property": "electric field gradients and quadrupole couplings", "method": {"name": "r²SCAN", "program": "dft", "known_error": "In our tests on 74 crystals, 83 quadrupole couplings of various elements lay typically 10% from the measured ones, and within 25% four times in five, though small ones can be far off."}, "notes": ["The gradients are for atoms at rest. Vzz is the tensor's principal value of largest size. A coupling is the size of eQVzz/h, for the isotope's tabulated quadrupole moment Q (Stone, IAEA, INDC(NDS)-0833, 2021). A site's number counts its element's sites in the structure's order."], "caution": "Some of these results are doubtful; see the notes after them.", "structure": {"cell": {"a": 4.206, "b": 5.882, "c": 10.546}, "sites": [["Sr", "2a", 0, 0, 0], ["Cu", "4j", 0.5, 0, 0.369], ["Cu", "8l", 0, 0.2105, 0.3007], ["Al", "2c", 0.5, 0.5, 0]], "relaxed_in": "r²SCAN", "starting_structure": "a calculated one from the Alexandria database"}, "values": {"sites": {"Sr": {"Vzz_1e21_V_per_m2": 5.74, "asymmetry": 0.96, "isotope": "87Sr", "quadrupole_coupling_size_MHz": 42.3, "highest_NQR_line_MHz": 6.49}, "Cu1": {"Vzz_1e21_V_per_m2": -1.73, "asymmetry": 0.58, "Vzz_axis": "along a", "isotope": "63Cu", "quadrupole_coupling_size_MHz": 9.19, "highest_NQR_line_MHz": 4.84}, "Cu2": {"Vzz_1e21_V_per_m2": 4.24, "asymmetry": 0.1, "Vzz_axis": "at 76° to its shortest bond (to Cu)", "isotope": "63Cu", "quadrupole_coupling_size_MHz": 22.6, "highest_NQR_line_MHz": 11.3}, "Al": {"Vzz_1e21_V_per_m2": 1.8, "asymmetry": 0.89, "isotope": "27Al", "quadrupole_coupling_size_MHz": 6.39, "highest_NQR_line_MHz": 1.72}}}, "ground_state": {"method": "r²SCAN", "program": "dft", "energy_above_hull_meV_per_atom": 68, "magnetic_order": "none"}, "notes_on_the_results": {"notes": ["By Löwdin's projections, Cu1's d orbitals hold 9.76 electrons, and dxy + dx²−y² − (dxz + dyz)/2 − dz² is +0.03, with z along the axis of Vzz; Cu2's d orbitals hold 9.79 electrons, and dxy + dx²−y² − (dxz + dyz)/2 − dz² is −0.03, with z along the axis of Vzz. These counts move charge from anions to cations, so they compare only between sites with like neighbours, and to about 0.03 electron. A positive imbalance makes Vzz more positive, but uneven p orbitals, which aren't counted, often outweigh it.", "At Sr and Al, a coarser mesh of k-points may change the gradient by up to a quarter, or by 0.04 × 10²¹ V/m² where it is small.", "Where the asymmetry is near 1, Vzz's sign and axis say little."]}, "run_times": {"this_property": ["r²SCAN single point with electric field gradients, 2 runs (8 atoms): 8 s (1,536 k-points) and 21 s (3,072 k-points) on 16 vCPUs (AMD EPYC).", "r²SCAN single point (8 atoms, 768 k-points): 42 s on 4 vCPUs (Intel Xeon).", "Together these used 11 vCPU-minutes."]}}